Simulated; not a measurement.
{"formula": "Cu3VSe4", "space_group": "P-43m", "property": "Seebeck coefficient against doping and temperature", "of": {"carriers": "holes"}, "method": {"name": "Boltzmann equation at a constant relaxation time, on r²SCAN's bands with spin–orbit coupling", "program": "The DFT code and BoltzTraP2 26.3.1", "known_error": "In our tests on 18 doped crystals with gaps under 1 eV in r²SCAN, it missed 76 measured coefficients by 24 μV/K in the median, and nine in ten by under 100."}, "notes": ["BoltzTraP2 interpolated the bands from 77 k-points that symmetry leaves distinct, and misses further points near the edges by about 1 meV.", "Each mass is that of one parabolic band with as many holes and the same conductivity or Seebeck coefficient. Those are of the holes alone, and count the undoped crystal's own among them.", "While one sign of carrier conducts, the coefficient depends on how the relaxation time changes with energy, and not on its length. The second set of values has scattering in proportion to the density of states, which in doped crystals missed measurements by more, nearly always falling short, and sometimes had the wrong sign.", "Doping only moves the Fermi level in the static crystal's bands, which is crude at 10²¹ per cm³. Phonon drag and polarons are left out, and whether the crystal can be so doped or so heated isn't calculated.", "The remaining notes are on the crystal's structure and ground state.", "r²SCAN puts Cu's and Ag's filled d levels too high, so such a compound's gap is typically 0.6 to 1.1 eV too narrow, and can close."], "caution": "Some of these results are doubtful; see the notes after them.", "values": {"net_doping_per_cm3": [1e+18, 1e+19, 1e+20, 1e+21], "seebeck_coefficient_microvolt_per_K": {"300 K": [552, 356, 181, 65], "600 K": [665, 468, 276, 111], "900 K": [504, 515, 328, 145]}, "seebeck_coefficient_with_scattering_by_density_of_states_microvolt_per_K": {"300 K": [469, 275, 111, 28], "600 K": [582, 385, 198, 61], "900 K": [548, 445, 255, 89]}, "conductivity_over_relaxation_time_1e18_per_ohm_m_s": {"300 K": [0.036, 0.36, 3.5, 31], "600 K": [0.033, 0.33, 3.2, 29], "900 K": [0.065, 0.29, 2.8, 25]}, "undoped_seebeck_coefficient_microvolt_per_K": {"600 K": 520, "900 K": 407}, "undoped_seebeck_coefficient_with_scattering_by_density_of_states_microvolt_per_K": {"600 K": 773, "900 K": 542}, "undoped_conductivity_over_relaxation_time_1e18_per_ohm_m_s": {"600 K": 0.0012, "900 K": 0.051}, "undoped_carriers_of_each_sign_per_cm3": {"600 K": 2.8e+16, "900 K": 1.4e+18}, "fermi_level_below_the_valence_band_top_eV": {"300 K": [-0.09, -0.03, 0.04, 0.19], "600 K": [-0.26, -0.14, -0.01, 0.17], "900 K": [-0.4, -0.27, -0.09, 0.14]}, "conductivity_mass_in_electron_masses": {"300 K": [0.78, 0.78, 0.81, 0.91], "600 K": [0.86, 0.86, 0.87, 0.98], "900 K": [0.98, 0.98, 0.99, 1.1]}, "seebeck_mass_in_electron_masses": {"300 K": [1.6, 1.6, 1.8, 2.2], "600 K": [1.9, 1.9, 1.9, 2.0], "900 K": [2.0, 2.0, 2.0, 1.9]}, "highest_power_factor_over_relaxation_time_1e10_W_per_m_K2_s": {"300 K": 14, "600 K": 38, "900 K": 54}, "doping_at_that_power_factor_per_cm3": {"300 K": 5e+20, "600 K": 6e+20, "900 K": 7e+20}, "seebeck_coefficient_at_that_power_factor_microvolt_per_K": {"300 K": 96, "600 K": 144, "900 K": 168}, "with_a_coefficient_of_at_least_100_microvolt_per_K": {"highest_power_factor_over_relaxation_time_1e10_W_per_m_K2_s": {"300 K": 14}, "doping_at_that_power_factor_per_cm3": {"300 K": 4e+20}, "seebeck_coefficient_at_that_power_factor_microvolt_per_K": {"300 K": 102}}, "gap_of_these_bands_eV": 0.97}, "structure": {"cell": {"a": 5.582}, "sites": [["Cu", "3c", 0, 0.5, 0.5], ["V", "1b", 0.5, 0.5, 0.5], ["Se", "4e", 0.2573, 0.2573, 0.2573]], "relaxed_in": "r²SCAN", "starting_structure": "a calculated one from the Materials Project"}, "ground_state": {"method": "r²SCAN", "program": "dft", "energy_above_hull_meV_per_atom": 0, "magnetic_order": "none"}, "notes_on_the_results": {"notes": ["The undoped crystal's own electrons and holes change the coefficient by 10 μV/K or more up to 10¹⁸ per cm³ at 900 K, and the second set's often at heavier doping and lower temperature too. Those values hang on the gap, and on giving electrons and holes the same relaxation time. r²SCAN usually makes a gap too narrow. HSE06 gives these bands a gap of 1.69 eV.", "The bands have a gap of 0.97 eV, against a gap of 0.99 eV without spin–orbit coupling.", "Within 0.3 eV of their top, the valence bands have maxima at R (one valley, shared by 2 bands) and at R (one valley, 0.06 eV lower). Valleys with a barrier of under 15 meV between them count as one.", "The undoped values hang on the gap, and the coefficient above all on the assumption that electrons and holes have the same relaxation time. At 600 K they hold only for a perfect crystal, since a real one's defects can outnumber so few carriers. At 300 K the gap is too wide for the sums to give them.", "The highest power factor is sought among the dopings of 10¹⁷ to 10²¹ per cm³ that give the coefficient the carriers' own sign, and leave the Fermi level within 0.5 eV of the gap. At 300 K its coefficient is under 100 μV/K in size, so the carriers' own conduction of heat would leave a poor thermoelectric."]}, "run_times": {"this_property": ["r²SCAN+SOC single point with band energies, 2 runs (8 atoms, 108 k-points): 17 s (bands at 19 k-points) and 29 s (bands at 81 k-points) on 16 vCPUs (AMD EPYC).", "r²SCAN+SOC single point with band energies (8 atoms, 108 k-points, bands at 17 k-points): 39 s on 4 vCPUs (AMD EPYC).", "BoltzTraP2, band interpolation and Boltzmann transport (8 atoms, 16 bands, 77 irreducible k-points): 7 s on 4 vCPUs (Intel Xeon).", "BoltzTraP2, band interpolation and search for valleys (8 atoms, 16 bands, 77 irreducible k-points): 3 s on 4 vCPUs (Intel Xeon).", "Together these used 16 vCPU-minutes."]}}